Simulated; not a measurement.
{"formula": "Au4In2AlSn3", "space_group": "P3m1", "property": "Bader charges", "method": {"name": "r²SCAN, with Bader's analysis of the density", "program": "our DFT code", "known_error": "In our tests on over 100 crystals, our DFT code's and VASP's mean charges of an element differed by 0.01 e in the median, and by about 0.3 e at most, in perchlorates, where our DFT code's match a calculation with all the electrons."}, "notes": ["Sites are numbered by element in the order of the structure's list, and are given only where an element's atoms differ by 0.05 e or more.", "A Bader charge is not an oxidation state: in a salt it's usually smaller, and in an alloy it also counts how the atoms share the space.", "Our own script averages the atoms' charges, and gives any maximum of the density on a bond between two like atoms of a non-metal or metalloid to those atoms.", "Electrons between the atoms, as in an electride, count as an atom's unless the density has a maximum there.", "The values leave out spin–orbit coupling."], "values": {"mean_charges_e": {"Au": -1.14, "In": 0.66, "Al": 1.55, "Sn": 0.57}, "charges_of_unlike_sites_e": {"Au1": -0.88, "Au2": -1.2, "Au3": -1.63, "Au4": -0.87, "Sn1": 0.54, "Sn2": 0.6, "Sn3": 0.58}, "mean_basin_volumes_Å3": {"Au": 26.5, "In": 20.9, "Al": 11.4, "Sn": 23.1}}, "structure": {"cell": {"a": 4.467, "c": 13.203}, "sites": [["Au", "1a", 0, 0, 0], ["Au", "1a", 0, 0, 0.2193], ["Au", "1b", "1/3", "2/3", 0.4894], ["Au", "1b", "1/3", "2/3", 0.7047], ["In", "1a", 0, 0, 0.7787], ["In", "1b", "1/3", "2/3", 0.2863], ["Al", "1a", 0, 0, 0.4228], ["Sn", "1b", "1/3", "2/3", 0.9216], ["Sn", "1c", "2/3", "1/3", 0.1123], ["Sn", "1c", "2/3", "1/3", 0.5878]], "relaxed_in": "r²SCAN", "starting_structure": "a calculated one, made by putting other elements into a structure from the Materials Project or the Crystallography Open Database and relaxing it with the learned potential PET-OMat"}, "ground_state": {"method": "r²SCAN", "program": "our DFT code", "energy_above_hull_meV_per_atom": 39, "magnetic_order": "none"}, "run_times": {"this_property": ["Our DFT code, r²SCAN single point with Bader charges (10 atoms, 484 k-points): 43 s on 4 vCPUs (AMD EPYC)."]}}